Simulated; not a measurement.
{"formula": "Ta9O21(PO4)", "space_group": "I-4", "property": "Pockels effect", "method": {"name": "r²SCAN perturbation theory for χ⁽²⁾, the Raman tensors, the Born charges and the vibrations at Γ, in a clamped cell at 0 K and at low optical frequency", "program": "The DFT code, with our own scripts for combining those by Veithen, Gonze and Ghosez's formula", "known_error": "The error of these figures isn't known, since our tests against measurement counted no such run."}, "notes": ["The values leave out spin–orbit coupling.", "The remaining notes are on the crystal's structure and ground state.", "In a wide-gap oxide of Ti, V, Nb, Ta, Mo or W, the gap in r²SCAN is typically 0 to 15% below the measured edge of absorption, by our tests."], "structure": {"cell": {"a": 15.613, "c": 3.832}, "sites": [["Ta", "2a", 0, 0, 0], ["Ta", "8g", 0.1067, 0.2198, 0.9915], ["Ta", "8g", 0.1151, 0.6724, 0.0025], ["P", "2c", 0, 0.5, 0.25], ["O", "2b", 0, 0, 0.5], ["O", "8g", 0.0097, 0.7211, 0.9921], ["O", "8g", 0.0525, 0.4359, 0.468], ["O", "8g", 0.054, 0.1154, 0.9969], ["O", "8g", 0.1135, 0.2531, 0.4904], ["O", "8g", 0.1446, 0.6556, 0.5109], ["O", "8g", 0.1757, 0.78, 0.0175]], "relaxed_in": "r²SCAN", "starting_structure": "a calculated one from the Materials Project"}, "values": {"largest_r_pm_per_V": null, "largest_n3r_pm_per_V": null, "largest_n3r_over_the_permittivity_along_the_field_pm_per_V": null}, "ground_state": {"method": "r²SCAN", "program": "dft", "energy_above_hull_meV_per_atom": 0, "magnetic_order": "none"}, "notes_on_the_results": {"notes": ["This run failed a check, so its figures are only in these notes, as calculated, and aren't given as values. A polar vibration, at 15 cm⁻¹, is too near zero to tell whether the crystal would distort, since for such a vibration a real frequency under 20 cm⁻¹ can't be told from an imaginary one. That vibration's kinetic energy is 97% Ta.", "The electrons' response keeps r²SCAN's own gap, which is about 3.4 eV on its k-mesh, though a mesh can miss the band edges. The cell is clamped, as above its acoustic resonances, so the part that a piezoelectric strain adds is left out.", "r in pm/V, with its electrons' and its ions' parts in brackets, and x, y and z along a, b and c: r₅₁ = +0.56 (+0.09, +0.47), r₄₁ = −0.48 (−0.06, −0.42), r₆₃ = +0.30 (−0.06, +0.35), r₁₃ = +0.04 (+0.09, −0.05), and symmetry gives the rest.", "The largest coefficient for any polarisation of the light and direction of the field is 0.76 pm/V, for light polarised at θ = 46° from z and φ = 41° from x, and a field at θ = 78° from z and φ = −81° from x. The clamped permittivity along that field is 32.6.", "Of that coefficient, taken as positive, the electrons give +0.10 pm/V and the ions +0.65. The ions' largest part comes from the vibration at 213 cm⁻¹ (+0.44 pm/V, with its kinetic energy 94% on O).", "The electrons' refractive index n at low frequency is 2.123 for light polarised across c and 2.091 along it. A field E changes the refractive index n by −n³rE/2.", "The product n³r reaches 7.07 pm/V, for about the same light and field as r.", "The ratio of n³r to the clamped permittivity along the field reaches 0.25 pm/V, for light polarised at θ = 46° from z and φ = 41° from x, and a field at θ = 89° from z and φ = −81° from x. There n is 2.107, the clamped permittivity is 27.6, and r is 0.74 pm/V, of which the electrons give +0.11 pm/V and the ions +0.63. The ions' largest part comes from the vibration at 213 cm⁻¹ (+0.45 pm/V, with its kinetic energy 94% on O)."]}, "run_times": {"this_property": ["r²SCAN DFPT Raman tensors and χ⁽²⁾ with their ground state (35 atoms, 10 k-points, 40-point k-mesh for the density and further k-points of its own for the field's response): 5.2 min on 16 vCPUs (Intel Xeon).", "r²SCAN DFPT Γ-point phonons, permittivity and Born charges with their ground state (35 atoms, 24 k-points, further k-points of its own for the field's response): 88 s on 16 vCPUs (AMD EPYC).", "r²SCAN DFPT Γ-point phonons with their ground state (35 atoms, 80 k-points): 3.0 min on 16 vCPUs (AMD EPYC).", "Together these used 2.6 vCPU-hours."]}}